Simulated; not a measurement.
{"fragment": "(CH3)3CNH", "formula": "C4H10N", "face": "β-Mo₂N(001)", "about": "Part of a network of reactions for the thermal atomic layer deposition of Mo2N on itself. The slab was cut from the crystal at rev-vdW-DF2's lattice (a = 4.244, c = 7.987 Å), and is 10.3 Å thick, with its lowest 67% of atoms held and Mo and N outermost. In rev-vdW-DF2 it had the lowest surface energy of 12 endings with the film's own formula, of 8 low-index faces that aren't polar, each in its smallest cell. In rev-vdW-DF2's tests of this slab with Cl, CO and an adatom, a finer k-mesh than the energies' moved an energy of adsorption by up to 0.03 eV (1.3%), a wider cell (where the site was the same) by 0.01 eV (0.4%), and more held layers by 0.01 eV (0.6%), where the percentages are of those energies' mean size. In rev-vdW-DF2 3.5% of the bulk crystal's phonon modes are imaginary, down to 125i cm⁻¹, so it may distort, though this slab didn't. By that functional's static energies this ending would take up more N wherever the film is stable, so a lone fragment here binds to a face that would probably be partly covered. Vibrations are taken on a rigid slab, so by the reduced mass the stretch of a bond to one of its N, other than H's, can be a quarter or more too low. The film is taken to be this form of the crystal, though it may grow in another, or be amorphous.", "method": "Plane-wave PAW DFT. rev-vdW-DF2 made the structures and vibrations, from starts that learned potentials proposed, and r²SCAN+rVV10, optB88-vdW and RPBE are single points on those structures. optB88-vdW is close kin to rev-vdW-DF2, so their agreement shows little, and RPBE has no dispersion, so it binds large fragments too weakly. A star marks what is adsorbed. Each fragment is alone in its cell on a clean face, where a film that grows is crowded and rough. Energies are electronic, with no zero-point energy unless they say so. The slab is Mo72N36, with its lowest 72 atoms held, in a cell of 1.08 nm² by 27.5 Å, with a dipole correction. Its k-mesh is 2×2 shifted for structures and 3×3 shifted for energies, which are extrapolated from a Gaussian smearing of 0.2 eV. Each energy had a search for lower electronic states. rev-vdW-DF2's also tested for a magnet, and the other methods have spin only where it found one. Free molecules and solids were relaxed in rev-vdW-DF2 too, in cells and meshes of their own, and each method has one cutoff for them and the slab. Atoms count as bonded within 1.22 times the sum of their covalent radii plus 0.1 Å, and hollows of different stacking aren't told apart. Wavenumbers are with the slab held still, so by the reduced mass the stretch of a bond to one of its atoms is too low, by up to about half where that atom is much the lighter.", "search": "The learned potential PET-MAD relaxed 112 starts, which were made by docking it at random sites. It then tried 96 changes to the lowest. Another learned potential relaxed 144 more starts. DFT relaxed 5 of the proposed structures.", "known_errors": ["Against 9 binding energies of H, O and small molecules on Ru, Rh and Ir, derived from measurements, the mean absolute error was 0.33 eV (29% of the mean size) in rev-vdW-DF2, 0.49 (43%) in r²SCAN+rVV10, 0.33 (29%) in optB88-vdW and 0.29 (25%) in RPBE. In rev-vdW-DF2, all of them were too strong. RPBE's error is mostly that of NH₃ and two alkanes, which it binds too weakly or not at all. In rev-vdW-DF2, 7 differences between them of over 0.2 eV (0.61 on average) were 25% off, and 100% had the right sign. So rev-vdW-DF2 missed our pass mark (0.2 eV and 25%, with differences under 50% off and 85% right in sign). Trends between faces are barely tested. No measured case had a halogen, a precursor or a large ligand, or was on Mo or a compound.", "A random 75 early fragments were searched again, about three times as hard and from another seed. In rev-vdW-DF2 that found a state over 0.1 eV lower (3% of a mean formation energy) in 6 of them, by at most 0.8 eV. The larger ones among them had had about 50 to 65 starts on PET-MAD, where later ones have 112."], "formation_energy_eV": {"reaction": "4 CH4(g) + NH3(g) → (CH3)3CNH* + 4.5 H2(g)", "rev-vdW-DF2": 1.23, "r²SCAN+rVV10": 1.4, "optB88-vdW": 1.15, "RPBE": 3.33, "range": "2.18 eV, 123% of their mean size (0.25 eV without RPBE)", "signs": "agree"}, "in_rev-vdW-DF2": {"bonded": "H to 1 Mo; N to 2 Mo", "bonds_to_the_slab_Å": {"H12–Mo(s)": [2.16], "N14–Mo(s)": [2.22, 2.25]}, "own_bonds_Å": {"C1–C5": 1.54, "C5–C6": 1.53, "C5–C10": 1.53, "C5–N14": 1.5}, "bader_charge_e": -0.47, "bader_charges_e": {"C1": 0.02, "C5": 0.35, "C6": 0.02, "C10": 0.01, "N14": -1.12}, "work_function_eV": {"clean": 4.15, "with_it": 3.45}, "d_band_centre_of_the_bonded_atoms_when_clean_eV": -0.32, "largest_move_of_a_slab_atom_Å": 0.17, "wavenumbers_cm-1": "62 87 96 196 210 220 280 338 360 387 421 493 511 530 653 752 854 864 901 913 974 1013 1127 1165 1206 1301 1315 1346 1367 1386 1407 1430 1444 1450 1474 2745 2757 2933 2959 2964 3000 3011 3032 3037 3334", "poses_and_their_eV_above_it_on_the_structures_mesh": [["H to 1 Mo; N to 2 Mo", 0.0], ["N to 2 Mo", 0.11], ["N to 1 Mo", 0.21]], "structure_Å": "C1 0.00 0.00 3.91; H2 -0.66 0.88 3.96; H3 -0.63 -0.91 3.93; H4 0.64 0.00 4.80; C5 0.84 0.04 2.62; C6 1.71 1.30 2.64; H7 1.11 2.21 2.55; H8 2.31 1.35 3.56; H9 2.48 1.29 1.83; C10 1.75 -1.20 2.60; H11 1.18 -2.12 2.41; H12 2.58 -1.09 1.86; H13 2.29 -1.30 3.55; N14 -0.12 0.05 1.47; H15 -1.06 0.02 1.88; Mo(s) 2.49 -1.48 -0.27; Mo(s) -0.46 -1.32 -0.28; Mo(s) -0.45 1.47 -0.21"}, "run_times": ["a search for a fragment's poses with the learned potential PET-MAD (123 atoms): 994 s on 16 vCPUs (AMD EPYC).", "relaxations with a learned potential, and not DFT (123 atoms): 33 s on one shared H100.", "rev-vdW-DF2 relaxation of a slab, 6 runs (108 to 123 atoms): 56 to 492 s each on 16 vCPUs (AMD EPYC, Intel Xeon).", "rev-vdW-DF2 single point on a slab, with a search for lower electronic states, 3 runs (108 to 123 atoms): 31 to 1,487 s each on 16 vCPUs (AMD EPYC, Intel Xeon).", "r²SCAN+rVV10 single point on a slab, with a search for lower electronic states, 2 runs (108 to 123 atoms): 227 to 267 s each on 16 vCPUs (AMD EPYC).", "optB88-vdW single point on a slab, with a search for lower electronic states, 2 runs (108 to 123 atoms): 95 to 122 s each on 16 vCPUs (Intel Xeon).", "RPBE single point on a slab, with a search for lower electronic states, 2 runs (108 to 123 atoms): 86 to 122 s each on 16 vCPUs (AMD EPYC, Intel Xeon).", "rev-vdW-DF2 force constants of an adsorbate by finite differences in the DFT code, 3 runs (123 atoms): 769 to 1,574 s each on 16 vCPUs (AMD EPYC, Intel Xeon)."]}